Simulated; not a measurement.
{"material": "amorphous Mg₀.₇Y₀.₃O₀.₈₄N₀.₂₁ on 4H-SiC", "family": "amorphous insulators on GaN and silicon carbide", "design": {"channel": "4H-SiC", "host": "Mg", "guest": "Y", "share": 0.3, "nitrogen": 0.2}, "what": "one periodic stack of amorphous Mg₀.₇Y₀.₃O₀.₈₄N₀.₂₁ and 4H-SiC(0001), with two interfaces", "formula": "Mg40Y17C120H24N15O55Si120", "method": "Quenched from the melt with the learned potential PET-MAD, and partly relaxed in r²SCAN with the channel's inner planes held. The barriers use this stack's line-up, HSE06 edges for the channel, and dielectric-dependent PBE0 edges for the vibrating glass. The channel is two mirrored halves, whose backs are capped with hydrogen and face each other across a gap.", "check_against_measurements": {"summary": "Barriers for holes were compared with 18 photoemission values from three groups, mostly of simple oxides on GaN. A change of insulator within one group's values was 0.63 eV off, against 1.03 eV for predicting no change, but among the metal oxides alone it was hardly better than predicting no change. Barriers for electrons failed the same check (1.6 eV off, no better than no change), and oxynitrides, the interface's own dipole and the other properties are unchecked.", "properties": {"barrier for holes": {"bar": "missed, with an error in a change of 0.63 eV, where 0.5 was allowed and predicting no change gives 1.03", "least_change_taken_as_resolved": "0.65 eV"}}, "failed": {"barrier for electrons": "an error in a change of 1.63 eV, against a bar of 0.50 and 1.60 for predicting no change"}}, "known_limit": "Against 12 measured cases on GaN and SiC, ten of this method's conduction edges were within about 0.8 eV, as often high as low. MgO's was about 3 eV too low, and that of an oxide of Al and Ti 1.5 eV too high. So a change in the barrier for electrons between insulators was no better than predicting none.", "caveats": ["By our own rule, a cell is partly crystallised if its cations' strongest Bragg peak is over half a perfect crystal's. Glassy ones have 0.15 to 0.4 of it, and some lie between.", "The hybrid's gaps of these glasses can miss those of real films by about 2 eV either way. Silica's is 9.9 eV against a measured 8.9 (Afanas'ev and Stesmans, 2000), and MgO's barriers on GaN are 2.3 eV for holes and 0.1 for electrons, against a measured 1.2 and 2.8 (Supardan and colleagues, 2019)."], "why_null": "On GaN, this method put the conduction edge about 3 eV too low for MgO, and 1.5 eV too high for an oxide of Al and Ti, so it gives no barrier for electrons for insulators like those.", "quench_ps": 13.8, "partly_crystallised": false, "strongest_bragg_peak_of_the_cations": 0.35, "barriers_ev": {"electrons": null, "holes": 0.73}, "r2scan_gap_at_one_k_point_ev": 0.838, "largest_force_left_ev_angstrom": 0.069, "structure_from_learned_potential": {"lattice_angstrom": [[9.228, 5.328, 0.0], [-9.228, 5.328, 0.0], [0.0, 0.0, 46.37]], "sites_fractional": [["Si", 0.0011, 0.5016, 0.591], ["Si", 0.1696, 0.8365, 0.592], ["Si", 0.0033, 0.0031, 0.5906], ["Si", 0.1685, 0.3359, 0.5916], ["Si", 0.3318, 0.6664, 0.5899], ["Si", 0.3364, 0.1716, 0.5906], ["Si", 0.5062, 0.4996, 0.591], ["Si", 0.669, 0.8368, 0.5901], ["Si", 0.5018, 0.0043, 0.5937], ["Si", 0.6703, 0.3356, 0.5941], ["Si", 0.8389, 0.6732, 0.5943], ["Si", 0.8334, 0.1674, 0.5928], ["C", 0.1671, 0.668, 0.577], ["C", 0.3349, 0.0029, 0.5779], ["C", 0.1684, 0.1695, 0.5771], ["C", 0.3377, 0.5019, 0.5775], ["C", 0.5001, 0.8347, 0.5777], ["C", 0.5039, 0.3343, 0.5772], ["C", 0.6705, 0.6697, 0.5777], ["C", 0.8362, 0.003, 0.5774], ["C", 0.6687, 0.1684, 0.5782], ["C", 0.8355, 0.5038, 0.5784], ["C", 0.0035, 0.8368, 0.5777], ["C", 0.0, 0.3341, 0.5778], ["Si", 0.1663, 0.6669, 0.5367], ["Si", 0.3338, 0.0005, 0.5373], ["Si", 0.1669, 0.1675, 0.5367], ["Si", 0.3337, 0.4997, 0.5369], ["Si", 0.4999, 0.8338, 0.5371], ["Si", 0.5012, 0.3333, 0.537], ["Si", 0.6676, 0.667, 0.5372], ["Si", 0.8337, 0.0007, 0.5369], ["Si", 0.667, 0.1673, 0.5378], ["Si", 0.8333, 0.5006, 0.5378], ["Si", 0.0004, 0.8335, 0.5373], ["Si", 0.9998, 0.3332, 0.5372], ["C", 0.1667, 0.5, 0.5232], ["C", 0.3333, 0.8333, 0.5232], ["C", 0.1667, 1.0, 0.5232], ["C", 0.3333, 0.3333, 0.5232], ["C", 0.5, 0.6667, 0.5232], ["C", 0.5, 0.1667, 0.5232], ["C", 0.6667, 0.5, 0.5232], ["C", 0.8333, 0.8333, 0.5232], ["C", 0.6667, 1.0, 0.5232], ["C", 0.8333, 0.3333, 0.5232], ["C", 0.0, 0.6667, 0.5232], ["C", 0.0, 0.1667, 0.5232], ["Si", 0.1667, 0.5, 0.4824], ["Si", 0.3333, 0.8333, 0.4824], ["Si", 0.1667, 1.0, 0.4824], ["Si", 0.3333, 0.3333, 0.4824], ["Si", 0.5, 0.6667, 0.4824], ["Si", 0.5, 0.1667, 0.4824], ["Si", 0.6667, 0.5, 0.4824], ["Si", 0.8333, 0.8333, 0.4824], ["Si", 0.6667, 1.0, 0.4824], ["Si", 0.8333, 0.3333, 0.4824], ["Si", 0.0, 0.6667, 0.4824], ["Si", 0.0, 0.1667, 0.4824], ["C", 0.1667, 0.6667, 0.4688], ["C", 0.3333, 0.0, 0.4688], ["C", 0.1667, 0.1667, 0.4688], ["C", 0.3333, 0.5, 0.4688], ["C", 0.5, 0.8333, 0.4688], ["C", 0.5, 0.3333, 0.4688], ["C", 0.6667, 0.6667, 0.4688], ["C", 0.8333, 0.0, 0.4688], ["C", 0.6667, 0.1667, 0.4688], ["C", 0.8333, 0.5, 0.4688], ["C", 0.0, 0.8333, 0.4688], ["C", 0.0, 0.3333, 0.4688], ["Si", 0.1667, 0.6667, 0.4281], ["Si", 0.3333, 0.0, 0.4281], ["Si", 0.1667, 0.1667, 0.4281], ["Si", 0.3333, 0.5, 0.4281], ["Si", 0.5, 0.8333, 0.4281], ["Si", 0.5, 0.3333, 0.4281], ["Si", 0.6667, 0.6667, 0.4281], ["Si", 0.8333, 0.0, 0.4281], ["Si", 0.6667, 0.1667, 0.4281], ["Si", 0.8333, 0.5, 0.4281], ["Si", 0.0, 0.8333, 0.4281], ["Si", 0.0, 0.3333, 0.4281], ["C", 1.0, 0.5, 0.4146], ["C", 0.1667, 0.8333, 0.4146], ["C", 0.0, 0.0, 0.4146], ["C", 0.1667, 0.3333, 0.4146], ["C", 0.3333, 0.6667, 0.4146], ["C", 0.3333, 0.1667, 0.4146], ["C", 0.5, 0.5, 0.4146], ["C", 0.6667, 0.8333, 0.4146], ["C", 0.5, 1.0, 0.4146], ["C", 0.6667, 0.3333, 0.4146], ["C", 0.8333, 0.6667, 0.4146], ["C", 0.8333, 0.1667, 0.4146], ["Si", 1.0, 0.5, 0.3738], ["Si", 0.1667, 0.8333, 0.3738], ["Si", 0.0, 0.0, 0.3738], ["Si", 0.1667, 0.3333, 0.3738], ["Si", 0.3333, 0.6667, 0.3738], ["Si", 0.3333, 0.1667, 0.3738], ["Si", 0.5, 0.5, 0.3738], ["Si", 0.6667, 0.8333, 0.3738], ["Si", 0.5, 1.0, 0.3738], ["Si", 0.6667, 0.3333, 0.3738], ["Si", 0.8333, 0.6667, 0.3738], ["Si", 0.8333, 0.1667, 0.3738], ["C", 0.1667, 0.6667, 0.3602], ["C", 0.3333, 0.0, 0.3602], ["C", 0.1667, 0.1667, 0.3602], ["C", 0.3333, 0.5, 0.3602], ["C", 0.5, 0.8333, 0.3602], ["C", 0.5, 0.3333, 0.3602], ["C", 0.6667, 0.6667, 0.3602], ["C", 0.8333, 0.0, 0.3602], ["C", 0.6667, 0.1667, 0.3602], ["C", 0.8333, 0.5, 0.3602], ["C", 0.0, 0.8333, 0.3602], ["C", 0.0, 0.3333, 0.3602], ["H", 0.1667, 0.6667, 0.3371], ["H", 0.3333, 0.0, 0.3371], ["H", 0.1667, 0.1667, 0.3371], ["H", 0.3333, 0.5, 0.3371], ["H", 0.5, 0.8333, 0.3371], ["H", 0.5, 0.3333, 0.3371], ["H", 0.6667, 0.6667, 0.3371], ["H", 0.8333, 0.0, 0.3371], ["H", 0.6667, 0.1667, 0.3371], ["H", 0.8333, 0.5, 0.3371], ["H", 0.0, 0.8333, 0.3371], ["H", 0.0, 0.3333, 0.3371], ["Si", 0.998, 0.5024, 0.9993], ["Si", 0.1693, 0.8372, 0.9993], ["Si", 0.0044, 0.0038, 0.0004], ["Si", 0.1686, 0.3363, 0.0005], ["Si", 0.3312, 0.6656, 0.0011], ["Si", 0.3373, 0.1737, 0.9996], ["Si", 0.5026, 0.5039, 0.9995], ["Si", 0.67, 0.8373, 0.0], ["Si", 0.5055, 0.0019, 0.0004], ["Si", 0.6678, 0.3354, 0.9965], ["Si", 0.8358, 0.6718, 0.9997], ["Si", 0.8345, 0.17, 0.0004], ["C", 0.1656, 0.6686, 0.0135], ["C", 0.3367, 0.004, 0.0128], ["C", 0.1688, 0.1699, 0.0138], ["C", 0.3346, 0.5012, 0.0141], ["C", 0.5014, 0.8331, 0.0139], ["C", 0.5026, 0.3374, 0.0133], ["C", 0.669, 0.6707, 0.0134], ["C", 0.8362, 0.0024, 0.0136], ["C", 0.6685, 0.1694, 0.0136], ["C", 0.8339, 0.5033, 0.013], ["C", 0.003, 0.8369, 0.0137], ["C", 0.0022, 0.3378, 0.0134], ["Si", 0.1659, 0.6669, 0.0542], ["Si", 0.334, 0.0009, 0.0539], ["Si", 0.1674, 0.1673, 0.0544], ["Si", 0.3336, 0.4999, 0.0545], ["Si", 0.5004, 0.8332, 0.0544], ["Si", 0.5008, 0.334, 0.0537], ["Si", 0.667, 0.667, 0.0541], ["Si", 0.8336, 0.0006, 0.0543], ["Si", 0.6672, 0.1677, 0.054], ["Si", 0.833, 0.5003, 0.0536], ["Si", 0.0005, 0.8336, 0.0542], ["Si", 0.9996, 0.3338, 0.0542], ["C", 0.1667, 0.5, 0.0678], ["C", 0.3333, 0.8333, 0.0678], ["C", 0.1667, 1.0, 0.0678], ["C", 0.3333, 0.3333, 0.0678], ["C", 0.5, 0.6667, 0.0678], ["C", 0.5, 0.1667, 0.0678], ["C", 0.6667, 0.5, 0.0678], ["C", 0.8333, 0.8333, 0.0678], ["C", 0.6667, 1.0, 0.0678], ["C", 0.8333, 0.3333, 0.0678], ["C", 0.0, 0.6667, 0.0678], ["C", 0.0, 0.1667, 0.0678], ["Si", 0.1667, 0.5, 0.1086], ["Si", 0.3333, 0.8333, 0.1086], ["Si", 0.1667, 1.0, 0.1086], ["Si", 0.3333, 0.3333, 0.1086], ["Si", 0.5, 0.6667, 0.1086], ["Si", 0.5, 0.1667, 0.1086], ["Si", 0.6667, 0.5, 0.1086], ["Si", 0.8333, 0.8333, 0.1086], ["Si", 0.6667, 1.0, 0.1086], ["Si", 0.8333, 0.3333, 0.1086], ["Si", 0.0, 0.6667, 0.1086], ["Si", 0.0, 0.1667, 0.1086], ["C", 0.1667, 0.6667, 0.1222], ["C", 0.3333, 0.0, 0.1222], ["C", 0.1667, 0.1667, 0.1222], ["C", 0.3333, 0.5, 0.1222], ["C", 0.5, 0.8333, 0.1222], ["C", 0.5, 0.3333, 0.1222], ["C", 0.6667, 0.6667, 0.1222], ["C", 0.8333, 0.0, 0.1222], ["C", 0.6667, 0.1667, 0.1222], ["C", 0.8333, 0.5, 0.1222], ["C", 0.0, 0.8333, 0.1222], ["C", 0.0, 0.3333, 0.1222], ["Si", 0.1667, 0.6667, 0.1629], ["Si", 0.3333, 0.0, 0.1629], ["Si", 0.1667, 0.1667, 0.1629], ["Si", 0.3333, 0.5, 0.1629], ["Si", 0.5, 0.8333, 0.1629], ["Si", 0.5, 0.3333, 0.1629], ["Si", 0.6667, 0.6667, 0.1629], ["Si", 0.8333, 0.0, 0.1629], ["Si", 0.6667, 0.1667, 0.1629], ["Si", 0.8333, 0.5, 0.1629], ["Si", 0.0, 0.8333, 0.1629], ["Si", 0.0, 0.3333, 0.1629], ["C", 1.0, 0.5, 0.1764], ["C", 0.1667, 0.8333, 0.1764], ["C", 0.0, 0.0, 0.1764], ["C", 0.1667, 0.3333, 0.1764], ["C", 0.3333, 0.6667, 0.1764], ["C", 0.3333, 0.1667, 0.1764], ["C", 0.5, 0.5, 0.1764], ["C", 0.6667, 0.8333, 0.1764], ["C", 0.5, 1.0, 0.1764], ["C", 0.6667, 0.3333, 0.1764], ["C", 0.8333, 0.6667, 0.1764], ["C", 0.8333, 0.1667, 0.1764], ["Si", 1.0, 0.5, 0.2172], ["Si", 0.1667, 0.8333, 0.2172], ["Si", 0.0, 0.0, 0.2172], ["Si", 0.1667, 0.3333, 0.2172], ["Si", 0.3333, 0.6667, 0.2172], ["Si", 0.3333, 0.1667, 0.2172], ["Si", 0.5, 0.5, 0.2172], ["Si", 0.6667, 0.8333, 0.2172], ["Si", 0.5, 1.0, 0.2172], ["Si", 0.6667, 0.3333, 0.2172], ["Si", 0.8333, 0.6667, 0.2172], ["Si", 0.8333, 0.1667, 0.2172], ["C", 0.1667, 0.6667, 0.2308], ["C", 0.3333, 0.0, 0.2308], ["C", 0.1667, 0.1667, 0.2308], ["C", 0.3333, 0.5, 0.2308], ["C", 0.5, 0.8333, 0.2308], ["C", 0.5, 0.3333, 0.2308], ["C", 0.6667, 0.6667, 0.2308], ["C", 0.8333, 0.0, 0.2308], ["C", 0.6667, 0.1667, 0.2308], ["C", 0.8333, 0.5, 0.2308], ["C", 0.0, 0.8333, 0.2308], ["C", 0.0, 0.3333, 0.2308], ["H", 0.1667, 0.6667, 0.2539], ["H", 0.3333, 0.0, 0.2539], ["H", 0.1667, 0.1667, 0.2539], ["H", 0.3333, 0.5, 0.2539], ["H", 0.5, 0.8333, 0.2539], ["H", 0.5, 0.3333, 0.2539], ["H", 0.6667, 0.6667, 0.2539], ["H", 0.8333, 0.0, 0.2539], ["H", 0.6667, 0.1667, 0.2539], ["H", 0.8333, 0.5, 0.2539], ["H", 0.0, 0.8333, 0.2539], ["H", 0.0, 0.3333, 0.2539], ["O", 0.1719, 0.8248, 0.6268], ["O", 0.1725, 0.6973, 0.6791], ["N", 0.674, 0.5225, 0.91], ["O", 0.1596, 0.5045, 0.9169], ["O", 0.3316, 0.4955, 0.6787], ["Y", 0.9852, 0.0571, 0.877], ["Mg", 0.3164, 0.203, 0.8907], ["Mg", 0.436, 0.7568, 0.8867], ["O", 0.0163, 0.3668, 0.6764], ["Y", 0.4924, 0.1722, 0.6564], ["O", 0.4087, 0.8857, 0.8608], ["O", 0.676, 0.8464, 0.9641], ["Mg", 0.1791, 0.0369, 0.822], ["Mg", 0.6748, 0.6829, 0.9381], ["N", 0.7522, 0.7272, 0.7884], ["Y", 0.1824, 0.8144, 0.8817], ["O", 0.7327, 0.5526, 0.738], ["Mg", 0.029, 0.5245, 0.7042], ["N", 0.6972, 0.2868, 0.8471], ["O", 0.811, 0.0383, 0.7474], ["O", 0.169, 0.339, 0.9652], ["O", 0.5049, 0.684, 0.9179], ["Y", 0.1642, 0.1759, 0.653], ["Y", 0.3052, 0.3886, 0.828], ["O", 0.2475, 0.0701, 0.6794], ["O", 0.6646, 0.663, 0.6823], ["O", 0.0708, 0.6791, 0.7365], ["O", 0.3331, 0.1813, 0.9643], ["O", 0.9966, 0.5011, 0.9636], ["O", 0.0646, 0.8901, 0.852], ["Mg", 0.1304, 0.4686, 0.8763], ["Mg", 0.5173, 0.3642, 0.938], ["Mg", 0.6876, 0.5139, 0.6508], ["Mg", 0.0099, 0.663, 0.6481], ["N", 0.8199, 0.9947, 0.8433], ["Mg", 0.3188, 0.2103, 0.7124], ["Y", 0.3417, 0.7289, 0.8251], ["O", 0.5149, 0.3389, 0.6922], ["Mg", 0.0432, 0.4483, 0.8199], ["O", 0.954, 0.5739, 0.7964], ["O", 0.316, 0.0569, 0.7364], ["Mg", 0.073, 0.5376, 0.7627], ["O", 0.554, 0.6959, 0.7381], ["Mg", 0.8394, 0.6869, 0.8891], ["Y", 0.4714, 0.1088, 0.8508], ["Y", 0.6818, 0.7595, 0.8307], ["Mg", 0.8409, 0.8608, 0.6474], ["O", 0.0058, 0.6902, 0.914], ["Mg", 0.1676, 0.1811, 0.9403], ["Y", 0.8989, 0.1796, 0.7035], ["N", 0.4911, 0.8304, 0.6803], ["Mg", 0.7904, 0.2064, 0.7662], ["Mg", 0.6839, 0.8517, 0.7676], ["O", 0.0092, 0.0071, 0.9651], ["Mg", 0.3343, 0.8257, 0.649], ["N", 0.4857, 0.1811, 0.8985], ["Mg", 0.9851, 0.6934, 0.8333], ["Y", 0.5014, 0.6625, 0.6512], ["O", 0.851, 0.8557, 0.9125], ["Mg", 0.0172, 0.3447, 0.9403], ["Y", 0.6949, 0.3458, 0.7184], ["O", 0.7837, 0.6219, 0.8473], ["O", 0.8213, 0.9797, 0.6788], ["O", 0.502, 0.4026, 0.8005], ["Mg", 0.6539, 0.8356, 0.7038], ["O", 0.5154, 0.4986, 0.6259], ["O", 0.342, 0.3589, 0.9152], ["Mg", 0.3282, 0.5069, 0.9393], ["Mg", 0.5819, 0.5455, 0.7652], ["O", 0.8329, 0.1659, 0.6279], ["Mg", 0.6652, 0.0057, 0.6531], ["O", 0.3305, 0.1823, 0.6258], ["O", 0.3201, 0.6555, 0.6257], ["O", 0.9182, 0.3593, 0.7366], ["O", 0.008, 0.4994, 0.6267], ["Y", 0.1796, 0.879, 0.7099], ["Mg", 0.8421, 0.332, 0.6506], ["N", 0.1197, 0.6275, 0.8512], ["O", 0.2324, 0.5581, 0.7344], ["Mg", 0.8246, 0.6743, 0.7039], ["Y", 0.4025, 0.1784, 0.7752], ["Mg", 0.4866, 0.8156, 0.9456], ["O", 0.1117, 0.1928, 0.7181], ["O", 0.5024, 0.5157, 0.9644], ["N", 0.4966, 0.0024, 0.6297], ["O", 0.5199, 0.8031, 0.7934], ["O", 0.1731, 0.0274, 0.913], ["Mg", 0.1621, 0.6663, 0.9396], ["Mg", 0.8172, 0.1908, 0.843], ["Mg", 0.387, 0.6683, 0.7633], ["O", 0.9787, 0.1674, 0.9193], ["O", 0.5112, 0.9888, 0.9656], ["N", 0.6718, 0.3388, 0.6303], ["O", 0.6747, 0.8476, 0.6256], ["Mg", 0.0162, 0.8539, 0.9383], ["O", 0.9659, 0.8573, 0.7248], ["Mg", 0.6678, 0.3611, 0.8855], ["O", 0.3233, 0.6594, 0.966], ["Mg", 0.9782, 0.1407, 0.8119], ["Y", 0.716, 0.4348, 0.813], ["N", 0.4356, 0.6099, 0.8542], ["Mg", 0.8276, 0.5203, 0.9418], ["Mg", 0.4943, 0.5091, 0.7068], ["O", 0.89, 0.261, 0.802], ["O", 0.0079, 0.0117, 0.6262], ["O", 0.6367, 0.2594, 0.7651], ["Mg", 0.3247, 0.6606, 0.6995], ["O", 0.3453, 0.0199, 0.8094], ["N", 0.2267, 0.5169, 0.7931], ["Mg", 0.0071, 0.0337, 0.7469], ["O", 0.1684, 0.8374, 0.964], ["O", 0.4054, 0.3795, 0.7428], ["Mg", 0.4983, 0.5328, 0.8909], ["O", 0.7036, 0.1945, 0.6845], ["Y", 0.9156, 0.7087, 0.7636], ["Mg", 0.1661, 0.4825, 0.6486], ["Y", 0.3858, 0.0403, 0.9351], ["N", 0.6656, 0.3362, 0.9609], ["O", 0.84, 0.687, 0.9644], ["N", 0.0715, 0.2945, 0.8496], ["N", 0.8483, 0.6884, 0.6307], ["O", 0.3399, 0.8248, 0.9173], ["N", 0.1397, 0.1447, 0.7862], ["Mg", 0.8493, 0.9954, 0.9411], ["O", 0.8598, 0.5318, 0.684], ["Y", 0.197, 0.3488, 0.7552], ["O", 0.3017, 0.1963, 0.8496]]}, "structure_after_r2scan": {"lattice_angstrom": [[9.228, 5.328, 0.0], [-9.228, 5.328, 0.0], [0.0, 0.0, 46.37]], "sites_fractional": [["Si", 0.9988, 0.5009, 0.5911], ["Si", 0.167, 0.834, 0.5923], ["Si", 0.9999, 0.0013, 0.5908], ["Si", 0.166, 0.3336, 0.5821], ["Si", 0.3287, 0.6651, 0.5901], ["Si", 0.3348, 0.1702, 0.5911], ["Si", 0.5056, 0.4969, 0.5905], ["Si", 0.6651, 0.8333, 0.59], ["Si", 0.4982, 0.0005, 0.5935], ["Si", 0.6673, 0.3322, 0.5938], ["Si", 0.8363, 0.6713, 0.5941], ["Si", 0.8274, 0.1613, 0.5926], ["C", 0.1647, 0.666, 0.5771], ["C", 0.3319, 0.0013, 0.5783], ["C", 0.1664, 0.1667, 0.5769], ["C", 0.3356, 0.5001, 0.5774], ["C", 0.497, 0.8317, 0.5777], ["C", 0.5012, 0.3315, 0.5771], ["C", 0.6679, 0.6673, 0.5776], ["C", 0.8333, 0.0, 0.5774], ["C", 0.666, 0.1657, 0.5781], ["C", 0.8334, 0.5015, 0.5786], ["C", 0.0018, 0.836, 0.5782], ["C", 0.997, 0.3316, 0.5781], ["Si", 0.166, 0.6675, 0.5368], ["Si", 0.3336, 0.0004, 0.5375], ["Si", 0.1666, 0.1655, 0.5356], ["Si", 0.3348, 0.5008, 0.5358], ["Si", 0.4993, 0.8337, 0.5371], ["Si", 0.5014, 0.3326, 0.537], ["Si", 0.6678, 0.6666, 0.5371], ["Si", 0.8325, 0.9994, 0.5369], ["Si", 0.6659, 0.1661, 0.5377], ["Si", 0.8331, 0.5008, 0.5378], ["Si", 0.9998, 0.8331, 0.5374], ["Si", 0.9981, 0.3327, 0.5361], ["C", 0.1667, 0.5, 0.5232], ["C", 0.3333, 0.8333, 0.5232], ["C", 0.1667, 1.0, 0.5232], ["C", 0.3333, 0.3333, 0.5232], ["C", 0.5, 0.6667, 0.5232], ["C", 0.5, 0.1667, 0.5232], ["C", 0.6667, 0.5, 0.5232], ["C", 0.8333, 0.8333, 0.5232], ["C", 0.6667, 1.0, 0.5232], ["C", 0.8333, 0.3333, 0.5232], ["C", 0.0, 0.6667, 0.5232], ["C", 0.0, 0.1667, 0.5232], ["Si", 0.1667, 0.5, 0.4824], ["Si", 0.3333, 0.8333, 0.4824], ["Si", 0.1667, 1.0, 0.4824], ["Si", 0.3333, 0.3333, 0.4824], ["Si", 0.5, 0.6667, 0.4824], ["Si", 0.5, 0.1667, 0.4824], ["Si", 0.6667, 0.5, 0.4824], ["Si", 0.8333, 0.8333, 0.4824], ["Si", 0.6667, 1.0, 0.4824], ["Si", 0.8333, 0.3333, 0.4824], ["Si", 0.0, 0.6667, 0.4824], ["Si", 0.0, 0.1667, 0.4824], ["C", 0.1667, 0.6667, 0.4688], ["C", 0.3333, 0.0, 0.4688], ["C", 0.1667, 0.1667, 0.4688], ["C", 0.3333, 0.5, 0.4688], ["C", 0.5, 0.8333, 0.4688], ["C", 0.5, 0.3333, 0.4688], ["C", 0.6667, 0.6667, 0.4688], ["C", 0.8333, 0.0, 0.4688], ["C", 0.6667, 0.1667, 0.4688], ["C", 0.8333, 0.5, 0.4688], ["C", 0.0, 0.8333, 0.4688], ["C", 0.0, 0.3333, 0.4688], ["Si", 0.1667, 0.6667, 0.4281], ["Si", 0.3333, 0.0, 0.4281], ["Si", 0.1667, 0.1667, 0.4281], ["Si", 0.3333, 0.5, 0.4281], ["Si", 0.5, 0.8333, 0.4281], ["Si", 0.5, 0.3333, 0.4281], ["Si", 0.6667, 0.6667, 0.4281], ["Si", 0.8333, 0.0, 0.4281], ["Si", 0.6667, 0.1667, 0.4281], ["Si", 0.8333, 0.5, 0.4281], ["Si", 0.0, 0.8333, 0.4281], ["Si", 0.0, 0.3333, 0.4281], ["C", 1.0, 0.5, 0.4146], ["C", 0.1667, 0.8333, 0.4146], ["C", 0.0, 0.0, 0.4146], ["C", 0.1667, 0.3333, 0.4146], ["C", 0.3333, 0.6667, 0.4146], ["C", 0.3333, 0.1667, 0.4146], ["C", 0.5, 0.5, 0.4146], ["C", 0.6667, 0.8333, 0.4146], ["C", 0.5, 1.0, 0.4146], ["C", 0.6667, 0.3333, 0.4146], ["C", 0.8333, 0.6667, 0.4146], ["C", 0.8333, 0.1667, 0.4146], ["Si", 1.0, 0.5, 0.3738], ["Si", 0.1667, 0.8333, 0.3738], ["Si", 0.0, 0.0, 0.3738], ["Si", 0.1667, 0.3333, 0.3738], ["Si", 0.3333, 0.6667, 0.3738], ["Si", 0.3333, 0.1667, 0.3738], ["Si", 0.5, 0.5, 0.3738], ["Si", 0.6667, 0.8333, 0.3738], ["Si", 0.5, 1.0, 0.3738], ["Si", 0.6667, 0.3333, 0.3738], ["Si", 0.8333, 0.6667, 0.3738], ["Si", 0.8333, 0.1667, 0.3738], ["C", 0.1667, 0.6667, 0.3602], ["C", 0.3333, 0.0, 0.3602], ["C", 0.1667, 0.1667, 0.3602], ["C", 0.3333, 0.5, 0.3602], ["C", 0.5, 0.8333, 0.3602], ["C", 0.5, 0.3333, 0.3602], ["C", 0.6667, 0.6667, 0.3602], ["C", 0.8333, 0.0, 0.3602], ["C", 0.6667, 0.1667, 0.3602], ["C", 0.8333, 0.5, 0.3602], ["C", 0.0, 0.8333, 0.3602], ["C", 0.0, 0.3333, 0.3602], ["H", 0.1667, 0.6667, 0.3371], ["H", 0.3333, 0.0, 0.3371], ["H", 0.1667, 0.1667, 0.3371], ["H", 0.3333, 0.5, 0.3371], ["H", 0.5, 0.8333, 0.3371], ["H", 0.5, 0.3333, 0.3371], ["H", 0.6667, 0.6667, 0.3371], ["H", 0.8333, 0.0, 0.3371], ["H", 0.6667, 0.1667, 0.3371], ["H", 0.8333, 0.5, 0.3371], ["H", 0.0, 0.8333, 0.3371], ["H", 0.0, 0.3333, 0.3371], ["Si", 0.9963, 0.5008, 0.9991], ["Si", 0.1672, 0.8339, 0.9991], ["Si", 0.0041, 0.0006, 0.0001], ["Si", 0.168, 0.3326, 0.0003], ["Si", 0.3294, 0.6623, 0.0009], ["Si", 0.3364, 0.1703, 0.9993], ["Si", 0.5005, 0.5, 0.9993], ["Si", 0.6655, 0.8322, 0.9997], ["Si", 0.5012, 0.9965, 0.9998], ["Si", 0.667, 0.3341, 0.9962], ["Si", 0.8339, 0.6685, 0.9993], ["Si", 0.831, 0.167, 0.0078], ["C", 0.1644, 0.6658, 0.0133], ["C", 0.3351, 0.001, 0.0125], ["C", 0.1676, 0.1669, 0.0136], ["C", 0.3327, 0.4981, 0.0139], ["C", 0.4993, 0.8302, 0.0137], ["C", 0.5015, 0.3345, 0.013], ["C", 0.6673, 0.6678, 0.0131], ["C", 0.8342, 0.9997, 0.0131], ["C", 0.6645, 0.1659, 0.0136], ["C", 0.8327, 0.5007, 0.0128], ["C", 0.0011, 0.8341, 0.0134], ["C", 0.0003, 0.3346, 0.0132], ["Si", 0.1656, 0.6668, 0.054], ["Si", 0.3335, 0.0001, 0.0536], ["Si", 0.1678, 0.1668, 0.0542], ["Si", 0.3337, 0.4992, 0.0543], ["Si", 0.4994, 0.832, 0.0542], ["Si", 0.5006, 0.3339, 0.0535], ["Si", 0.6662, 0.6661, 0.0539], ["Si", 0.8332, 0.9991, 0.055], ["Si", 0.6654, 0.1669, 0.0547], ["Si", 0.8329, 0.5005, 0.0535], ["Si", 0.0007, 0.8332, 0.054], ["Si", 0.0004, 0.3344, 0.055], ["C", 0.1667, 0.5, 0.0678], ["C", 0.3333, 0.8333, 0.0678], ["C", 0.1667, 1.0, 0.0678], ["C", 0.3333, 0.3333, 0.0678], ["C", 0.5, 0.6667, 0.0678], ["C", 0.5, 0.1667, 0.0678], ["C", 0.6667, 0.5, 0.0678], ["C", 0.8333, 0.8333, 0.0678], ["C", 0.6667, 1.0, 0.0678], ["C", 0.8333, 0.3333, 0.0678], ["C", 0.0, 0.6667, 0.0678], ["C", 0.0, 0.1667, 0.0678], ["Si", 0.1667, 0.5, 0.1086], ["Si", 0.3333, 0.8333, 0.1086], ["Si", 0.1667, 1.0, 0.1086], ["Si", 0.3333, 0.3333, 0.1086], ["Si", 0.5, 0.6667, 0.1086], ["Si", 0.5, 0.1667, 0.1086], ["Si", 0.6667, 0.5, 0.1086], ["Si", 0.8333, 0.8333, 0.1086], ["Si", 0.6667, 1.0, 0.1086], ["Si", 0.8333, 0.3333, 0.1086], ["Si", 0.0, 0.6667, 0.1086], ["Si", 0.0, 0.1667, 0.1086], ["C", 0.1667, 0.6667, 0.1222], ["C", 0.3333, 0.0, 0.1222], ["C", 0.1667, 0.1667, 0.1222], ["C", 0.3333, 0.5, 0.1222], ["C", 0.5, 0.8333, 0.1222], ["C", 0.5, 0.3333, 0.1222], ["C", 0.6667, 0.6667, 0.1222], ["C", 0.8333, 0.0, 0.1222], ["C", 0.6667, 0.1667, 0.1222], ["C", 0.8333, 0.5, 0.1222], ["C", 0.0, 0.8333, 0.1222], ["C", 0.0, 0.3333, 0.1222], ["Si", 0.1667, 0.6667, 0.1629], ["Si", 0.3333, 0.0, 0.1629], ["Si", 0.1667, 0.1667, 0.1629], ["Si", 0.3333, 0.5, 0.1629], ["Si", 0.5, 0.8333, 0.1629], ["Si", 0.5, 0.3333, 0.1629], ["Si", 0.6667, 0.6667, 0.1629], ["Si", 0.8333, 0.0, 0.1629], ["Si", 0.6667, 0.1667, 0.1629], ["Si", 0.8333, 0.5, 0.1629], ["Si", 0.0, 0.8333, 0.1629], ["Si", 0.0, 0.3333, 0.1629], ["C", 1.0, 0.5, 0.1764], ["C", 0.1667, 0.8333, 0.1764], ["C", 0.0, 0.0, 0.1764], ["C", 0.1667, 0.3333, 0.1764], ["C", 0.3333, 0.6667, 0.1764], ["C", 0.3333, 0.1667, 0.1764], ["C", 0.5, 0.5, 0.1764], ["C", 0.6667, 0.8333, 0.1764], ["C", 0.5, 1.0, 0.1764], ["C", 0.6667, 0.3333, 0.1764], ["C", 0.8333, 0.6667, 0.1764], ["C", 0.8333, 0.1667, 0.1764], ["Si", 1.0, 0.5, 0.2172], ["Si", 0.1667, 0.8333, 0.2172], ["Si", 0.0, 0.0, 0.2172], ["Si", 0.1667, 0.3333, 0.2172], ["Si", 0.3333, 0.6667, 0.2172], ["Si", 0.3333, 0.1667, 0.2172], ["Si", 0.5, 0.5, 0.2172], ["Si", 0.6667, 0.8333, 0.2172], ["Si", 0.5, 1.0, 0.2172], ["Si", 0.6667, 0.3333, 0.2172], ["Si", 0.8333, 0.6667, 0.2172], ["Si", 0.8333, 0.1667, 0.2172], ["C", 0.1667, 0.6667, 0.2308], ["C", 0.3333, 0.0, 0.2308], ["C", 0.1667, 0.1667, 0.2308], ["C", 0.3333, 0.5, 0.2308], ["C", 0.5, 0.8333, 0.2308], ["C", 0.5, 0.3333, 0.2308], ["C", 0.6667, 0.6667, 0.2308], ["C", 0.8333, 0.0, 0.2308], ["C", 0.6667, 0.1667, 0.2308], ["C", 0.8333, 0.5, 0.2308], ["C", 0.0, 0.8333, 0.2308], ["C", 0.0, 0.3333, 0.2308], ["H", 0.1667, 0.6667, 0.2539], ["H", 0.3333, 0.0, 0.2539], ["H", 0.1667, 0.1667, 0.2539], ["H", 0.3333, 0.5, 0.2539], ["H", 0.5, 0.8333, 0.2539], ["H", 0.5, 0.3333, 0.2539], ["H", 0.6667, 0.6667, 0.2539], ["H", 0.8333, 0.0, 0.2539], ["H", 0.6667, 0.1667, 0.2539], ["H", 0.8333, 0.5, 0.2539], ["H", 0.0, 0.8333, 0.2539], ["H", 0.0, 0.3333, 0.2539], ["O", 0.1665, 0.8172, 0.6272], ["O", 0.1616, 0.6693, 0.6783], ["N", 0.668, 0.5116, 0.9096], ["O", 0.1618, 0.5013, 0.9158], ["O", 0.3178, 0.477, 0.677], ["Y", 0.9781, 0.0432, 0.8768], ["Mg", 0.3058, 0.1896, 0.8907], ["Mg", 0.4282, 0.7389, 0.8862], ["O", 0.0067, 0.3467, 0.6757], ["Y", 0.4857, 0.1639, 0.6555], ["O", 0.3946, 0.8615, 0.8601], ["O", 0.673, 0.8422, 0.9638], ["Mg", 0.1526, 0.9991, 0.8226], ["Mg", 0.6695, 0.6711, 0.938], ["N", 0.7237, 0.7, 0.7873], ["Y", 0.1688, 0.7834, 0.8805], ["O", 0.7163, 0.5257, 0.7387], ["Mg", 0.0173, 0.5015, 0.7054], ["N", 0.678, 0.2551, 0.8449], ["O", 0.7843, 0.0043, 0.745], ["O", 0.1619, 0.3323, 0.965], ["O", 0.5014, 0.6744, 0.9176], ["Y", 0.1613, 0.1704, 0.6571], ["Y", 0.2941, 0.364, 0.828], ["O", 0.2299, 0.0455, 0.6796], ["O", 0.6468, 0.6369, 0.6829], ["O", 0.0518, 0.6541, 0.7373], ["O", 0.331, 0.1754, 0.9639], ["O", 0.995, 0.494, 0.9634], ["O", 0.0374, 0.8477, 0.8527], ["Mg", 0.1281, 0.446, 0.8758], ["Mg", 0.5153, 0.3518, 0.9377], ["Mg", 0.681, 0.5079, 0.6499], ["Mg", 0.0006, 0.6548, 0.6479], ["N", 0.81, 0.965, 0.8429], ["Mg", 0.3052, 0.1814, 0.7137], ["Y", 0.3295, 0.7063, 0.824], ["O", 0.496, 0.3119, 0.6932], ["Mg", 0.0312, 0.4151, 0.8204], ["O", 0.9334, 0.5449, 0.7957], ["O", 0.3025, 0.0262, 0.7363], ["Mg", 0.0484, 0.5069, 0.7633], ["O", 0.5239, 0.6646, 0.7366], ["Mg", 0.8365, 0.6763, 0.8887], ["Y", 0.4527, 0.0843, 0.8514], ["Y", 0.6763, 0.7256, 0.8318], ["Mg", 0.8414, 0.8615, 0.6461], ["O", 0.9991, 0.6761, 0.9144], ["Mg", 0.1627, 0.1734, 0.9406], ["Y", 0.8836, 0.1608, 0.7027], ["N", 0.4797, 0.8154, 0.6805], ["Mg", 0.769, 0.1707, 0.7658], ["Mg", 0.6527, 0.8224, 0.7673], ["O", 0.0031, 0.0018, 0.9648], ["Mg", 0.3298, 0.8179, 0.6495], ["N", 0.4786, 0.1727, 0.8979], ["Mg", 0.9625, 0.6488, 0.834], ["Y", 0.4979, 0.6556, 0.6513], ["O", 0.8456, 0.8426, 0.9122], ["Mg", 0.0172, 0.3441, 0.9388], ["Y", 0.6772, 0.3202, 0.719], ["O", 0.7643, 0.5809, 0.8479], ["O", 0.8075, 0.9615, 0.6785], ["O", 0.4807, 0.3662, 0.8002], ["Mg", 0.6432, 0.8213, 0.7047], ["O", 0.5091, 0.4932, 0.6254], ["O", 0.333, 0.3479, 0.9149], ["Mg", 0.3267, 0.4994, 0.9396], ["Mg", 0.5588, 0.5156, 0.765], ["O", 0.8278, 0.1607, 0.6276], ["Mg", 0.6565, 0.9962, 0.6532], ["O", 0.3217, 0.1837, 0.6263], ["O", 0.3139, 0.6449, 0.6257], ["O", 0.8962, 0.3293, 0.7366], ["O", 0.0033, 0.4923, 0.6267], ["Y", 0.1616, 0.851, 0.7102], ["Mg", 0.834, 0.3233, 0.6507], ["N", 0.1076, 0.5973, 0.8505], ["O", 0.2054, 0.525, 0.7332], ["Mg", 0.8069, 0.648, 0.7043], ["Y", 0.3779, 0.1415, 0.776], ["Mg", 0.4834, 0.8094, 0.9449], ["O", 0.0954, 0.1673, 0.7169], ["O", 0.4991, 0.5077, 0.9641], ["N", 0.4907, 0.9941, 0.6296], ["O", 0.4847, 0.7908, 0.789], ["O", 0.1624, 0.0188, 0.9133], ["Mg", 0.1602, 0.66, 0.94], ["Mg", 0.7966, 0.1566, 0.8421], ["Mg", 0.3592, 0.6388, 0.7623], ["O", 0.9639, 0.1595, 0.92], ["O", 0.5081, 0.9838, 0.965], ["N", 0.6653, 0.332, 0.6301], ["O", 0.6688, 0.8408, 0.6256], ["Mg", 0.0112, 0.8441, 0.9381], ["O", 0.9487, 0.8309, 0.7246], ["Mg", 0.659, 0.3564, 0.8817], ["O", 0.3216, 0.6541, 0.9658], ["Mg", 0.9626, 0.1109, 0.8116], ["Y", 0.6965, 0.3877, 0.8085], ["N", 0.4252, 0.5858, 0.8535], ["Mg", 0.8234, 0.5119, 0.9408], ["Mg", 0.4753, 0.483, 0.7063], ["O", 0.8739, 0.23, 0.8011], ["O", 0.0098, 0.0205, 0.6263], ["O", 0.6192, 0.2313, 0.7661], ["Mg", 0.3217, 0.643, 0.7012], ["O", 0.3203, 0.9858, 0.8102], ["N", 0.2112, 0.4861, 0.7927], ["Mg", 0.9822, 0.0056, 0.7454], ["O", 0.1654, 0.832, 0.9637], ["O", 0.3849, 0.3501, 0.7429], ["Mg", 0.4906, 0.5178, 0.8913], ["O", 0.6922, 0.1786, 0.6835], ["Y", 0.897, 0.688, 0.7645], ["Mg", 0.1591, 0.5, 0.6532], ["Y", 0.3759, 0.0282, 0.9343], ["N", 0.6669, 0.328, 0.9606], ["O", 0.837, 0.6801, 0.964], ["N", 0.0576, 0.2684, 0.8495], ["N", 0.8427, 0.6845, 0.6306], ["O", 0.3352, 0.8151, 0.9167], ["N", 0.1156, 0.1062, 0.7849], ["Mg", 0.8431, 0.9796, 0.9397], ["O", 0.8496, 0.5126, 0.6837], ["Y", 0.1768, 0.3181, 0.7553], ["O", 0.2708, 0.1608, 0.8501]]}, "definitions": "The barrier for holes is the channel's valence edge less the insulator's, and that for electrons is the insulator's conduction edge less the channel's. By our own rule, the glass's valence edge passes over one filled level for every 20 anions, which in oxides usually puts it 0.2 to 0.7 eV under the highest, and with nitrogen can put it further. Its conduction edge passes over up to as many empty levels that are spread over fewer than ten atoms.", "run_times": ["r²SCAN and HSE06 on the channel's crystal (8 atoms): 8 s on 16 vCPUs (Intel Xeon).", "melt, quench and vibrations of the glass with PET-MAD, 6 runs (123 atoms): 876 to 2,279 s each on 4 vCPUs (AMD EPYC, Intel Xeon).", "r²SCAN relaxation of the glass in the DFT code, 6 runs (123 atoms): 94 to 448 s each on 16 vCPUs (AMD EPYC, Intel Xeon).", "levels of the glass in the DFT code, once with HSE06 and twice with dielectric-dependent PBE0, 6 runs (123 atoms): 321 to 802 s each on 16 vCPUs (AMD EPYC, Intel Xeon).", "melt and quench of the insulator on the channel with PET-MAD, 10 runs (295 atoms): 813 to 1,459 s each on 16 vCPUs (AMD EPYC, Intel Xeon).", "r²SCAN relaxation of the stack in the DFT code, 10 runs (391 atoms): 237 to 589 s each on 16 vCPUs (AMD EPYC, Intel Xeon)."]}